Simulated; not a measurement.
{"formula": "Eu2O2(CN2)", "space_group": "P-3m1", "property": "magnetic moments under pressure", "method": {"name": "r²SCAN, from cells of slightly less and more volume with the shape and atoms relaxed, at 0 K", "program": "dft", "known_error": "In our tests of r²SCAN on three strongly magnetic metals, the net moment's fall with pressure was within 12% of the measured one in two of them, but three times too small in YFe₂, and in 29 crystals whose d ln m/d ln V was 1 or more, another meta-GGA found no magnetic order in half, and typically differed by a factor of two in the rest."}, "notes": ["The remaining notes are on the crystal's structure and ground state.", "r²SCAN can make the volume of a compound of divalent Eu 5% too small. It also binds trivalent Eu too weakly, by about 0.6 eV for each Eu atom beyond its usual error, in our test against measurement.", "r²SCAN can choose the wrong magnetic order in a metal."], "caution": "Some of these results are doubtful; see the notes after them.", "structure": {"cell": {"a": 3.812, "c": 8.202}, "sites": [["Eu", "2d", "1/3", "2/3", 0.3188], ["C", "1a", 0, 0, 0], ["O", "2d", "1/3", "2/3", 0.6034], ["N", "2c", 0, 0, 0.1497]], "relaxed_in": "r²SCAN", "starting_structure": "a calculated one from the Materials Project"}, "values": {"log_moment_slope_with_log_volume": 0.19, "hydrostatic_bulk_modulus_GPa": 108}, "ground_state": {"method": "r²SCAN", "program": "dft", "energy_above_hull_meV_per_atom": 0, "magnetic_order": "ferromagnetic", "kind_of_order_is_decided_in_this_method": false}, "notes_on_the_results": {"notes": ["With 2% less and more volume (steps of 0.02 in ln V), and the shape and atoms relaxed, in the same magnetic order, the pressure changes by +2.30 and −2.03 GPa, which is a bulk modulus of 108 GPa. Each 1% of volume changes a by 0.36% and c by 0.27%.", "The integral of the spin density's size, which is 1.80 μB per atom, changes by −0.33% when squeezed and by +0.44% when stretched, so d ln m/d ln V is 0.19. The net moment doesn't change.", "In this method a strain lowers the structure's energy, so it is mechanically unstable, and these results are for it with its symmetry kept.", "The remaining notes are on the crystal's structure and ground state.", "Its Eu has a moment of about 6 μB, which marks it as trivalent, or nearly so. The real trivalent ion has no moment in its ground state, since its orbital moment, which is left out here, cancels its spin. r²SCAN also puts its one empty majority-spin 4f level at or just above the Fermi level, which closes any real gap or makes it far too narrow.", "The magnetic order is undecided, since the lowest states are too close to rank with confidence.", "The gap depends on the order: in r²SCAN and on the same k-points, another state, with opposed spins and no net moment, has a gap of 0.24 eV.", "r²SCAN puts europium's filled 4f states too high, which often closes a gap, and then makes its magnetic order unreliable. In that functional the crystal's electrons nearly fill whole bands, so the real one may well be a semiconductor."]}, "run_times": {"this_property": ["r²SCAN relaxation in a fixed cell, 5 runs (7 atoms, 882 k-points, spin-polarised): from 13 s (2 steps) to 24 s (5 steps) on 16 vCPUs (AMD EPYC), summing to 84 s."]}}